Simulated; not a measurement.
{"formula": "CsLiHgF4", "space_group": "P2_1/m", "property": "relaxed structure and formation energy", "method": {"name": "r²SCAN", "program": "dft", "known_error": "On oxides and halides in our tests, it missed measured formation enthalpies by 0.07 eV per atom and volumes by 1% on average. Its competing phases and elements may have used any of our builds. Put on one zero, their energies agreed within 0.13 meV per atom in nine of ten, but about one magnetic run in fifty ended in another state."}, "notes": ["A learned potential took the relaxation's first steps, and DFT finished it. No distortion of lower symmetry was looked for, except any that an order of spins or orbitals brings, so the crystal may be unstable against one.", "The values with spin–orbit coupling rest on a further run, with no atom moved. All the others leave it out.", "The hull is built from a list of measured and predicted phases of these elements, in the same method. Most of those were relaxed by a learned potential and then loosely by DFT, which in a few left the potential's cell as it was.", "A label such as F1 counts that element's sites, in the structure's order.", "The formation energy is relative to bcc Cs, bcc Li, solid Hg and F₂ molecules.", "Our list of phases has no other structure of this formula, so none was compared.", "The gap of a halide in r²SCAN is typically 25 to 35% too narrow, by our tests.", "With spin–orbit coupling a gap in r²SCAN is usually too narrow, so it needn't be nearer the real one than the gap without."], "values": {"formation_energy_eV_per_atom": -2.42, "energy_above_hull_meV_per_atom": 60, "cohesive_energy_eV_per_atom": 3.31, "band_gap_eV": 3.21, "gap_is_direct": true, "least_direct_gap_eV": 3.21, "density_g_per_cm3": 5.86, "volume_Å3_per_atom": 16.85, "magnetic_order": "none", "formation_energy_with_spin_orbit_eV_per_atom": -2.412, "band_gap_with_spin_orbit_eV": 3.06, "least_direct_gap_with_spin_orbit_eV": 3.06, "dimensions_of_bonding": 3, "is_polar": false, "nearest_neighbours_Å": {"Li–F": 1.8, "Hg–F": 2.22, "Cs–F": 2.79}, "neighbours": {"Cs": "9 F at 2.79 to 3.54 Å and 1 Li at 3.24 Å [2 more F at 4.00 Å]", "Li": "4 F (1 at 1.80, 1 at 1.82 and 2 at 1.86 Å) [LiF₄ tetrahedron, angles 96 to 121°]", "Hg": "6 F (1 at 2.22, 2 at 2.35 and 3 at 2.37 Å) [HgF₆ trigonal prism]", "F1": "1 Li at 1.80 Å, 1 Hg at 2.22 Å and 1 Cs at 2.79 Å", "F2": "1 Li at 1.82 Å, 1 Hg at 2.37 Å and 4 Cs (2 at 3.03, 1 at 3.28 and 1 at 3.54 Å)", "F3": "1 Li at 1.86 Å, 2 Hg at 2.35 and 2.37 Å and 2 Cs at 3.12 and 3.25 Å"}, "shortest_distances_of_other_pairs_Å": {"Li–Hg": 2.89, "Hg–Hg": 3.63, "Cs–Cs": 3.91}, "lowest_mixture_of_other_formulas": [{"formula": "CsHgF3", "space_group": "Pm-3m", "share_of_atoms": 0.714, "formation_energy_eV_per_atom": -2.203, "structure_is_from": "the Materials Project"}, {"formula": "LiF", "space_group": "Fm-3m", "share_of_atoms": 0.286, "formation_energy_eV_per_atom": -3.171, "structure_is_from": "the Materials Project"}], "energy_above_that_mixture_meV_per_atom": 60}, "structure": {"cell": {"a": 5.479, "b": 5.752, "c": 7.562, "beta": 98.24}, "sites": [["Cs", "2e", 0.2293, 0.25, 0.0844], ["Li", "2e", 0.345, 0.25, 0.6757], ["Hg", "2e", 0.8134, 0.25, 0.5412], ["F", "2e", 0.4107, 0.25, 0.4489], ["F", "2e", 0.6466, 0.25, 0.8136], ["F", "4f", 0.1224, 0.0099, 0.6913]], "relaxed_in": "r²SCAN", "before_relaxation": {"source": "a calculated one from the Alexandria database", "space_group": "P2_1/m", "cell": {"a": 5.659, "b": 5.935, "c": 7.619, "beta": 97.59}, "sites": [["Cs", "2e", 0.2286, 0.25, 0.0874], ["Li", "2e", 0.3439, 0.25, 0.6719], ["Hg", "2e", 0.8153, 0.25, 0.5443], ["F", "2e", 0.4265, 0.25, 0.4449], ["F", "2e", 0.6381, 0.25, 0.8166], ["F", "4f", 0.1185, 0.0141, 0.6892]]}}, "notes_on_the_results": {"notes": ["Through its 4 F, Li shares edges with 2 Hg, and corners with 2 Hg. Through its 6 F, Hg shares edges with 2 Li and 2 Hg, and corners with 2 Li. That count leaves out Cs.", "No moments survive from a start with parallel spins.", "The band gap is direct, at Γ."]}, "run_times": {"relaxation_and_ground_state": ["The learned potential PET-MAD, first guess at the structure, which DFT may not use (14 atoms): 19 s on 4 vCPUs (Intel Xeon).", "r²SCAN single point, 3 runs (14 atoms): from 10 s (24 k-points) to 31 s (168 k-points) on 4 vCPUs (Intel Xeon), summing to 66 s.", "r²SCAN relaxation (14 atoms, 36 k-points, 6 steps): 22 s on 4 vCPUs (Intel Xeon).", "r²SCAN single point with band energies (14 atoms, 36 k-points, bands at 97 k-points): 17 s on 16 vCPUs (Intel Xeon).", "r²SCAN single point with band energies (14 atoms, 36 k-points, bands at 14 k-points): 16 s on 4 vCPUs (Intel Xeon).", "r²SCAN+SOC single point with band energies, 2 runs (14 atoms, 24 k-points): 9 s (with a search for the band edges over many further k-points) and 11 s (bands at 14 k-points) on 16 vCPUs (Intel Xeon).", "Together these used 18 vCPU-minutes."]}}